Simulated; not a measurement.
{"formula": "CeP2S6", "space_group": "P4_2/m", "property": "spin–orbit splittings at the band edges", "method": {"name": "r²SCAN with spin–orbit coupling", "program": "dft", "known_error": "In our tests on 11 semiconductors with no atom heavier than tellurium, r²SCAN's split-off energies were typically 5% under the measured ones (in Carrier and Wei, arXiv:cond-mat/0403409), while its gaps are usually too narrow, and its spin splittings have had only one test against measurement (Sakano et al., arXiv:1205.3005)."}, "notes": ["The bands, and so the gap, were made self-consistent with spin–orbit coupling, with no atom moved.", "The crystal has an inversion, which with time reversal keeps every level twofold, so no band's spins are split.", "Coordinates of k are in the reciprocal axes of the conventional cell.", "The remaining notes are on the crystal's structure and ground state.", "r²SCAN leaves the 4f electron of trivalent Ce at the Fermi level, which can make an insulator a metal. A partly filled 4f shell has several states in r²SCAN, and a calculation can end in one that is up to 0.1 eV per atom above the lowest."], "caution": "The crystal's structure or ground state is in some doubt; see the notes after the results.", "structure": {"cell": {"a": 6.809, "c": 9.843}, "sites": [["Ce", "2e", 0, 0, 0.25], ["P", "4j", 0.0617, 0.347, 0], ["S", "4j", 0.1821, 0.8268, 0], ["S", "8k", 0.2215, 0.3209, 0.1707]], "relaxed_in": "r²SCAN+rVV10", "starting_structure": "a guess, made by putting other elements into another crystal's structure, and relaxing or resizing it with learned potentials"}, "values": {"r²SCAN_gap_without_the_coupling_eV": 1.0, "r²SCAN_gap_with_the_coupling_eV": 0.88, "valence_top_at": "R", "conduction_bottom_at": "near k = (0.25, 0.08, 0.5)", "valence_spin_splitting_meV": 0, "valence_spin_splitting_coefficient_α_eV_Å": 0, "conduction_spin_splitting_meV": 0, "conduction_spin_splitting_coefficient_α_eV_Å": 0}, "ground_state": {"method": "r²SCAN+rVV10", "program": "dft", "energy_above_hull_meV_per_atom": 21, "magnetic_order": "none"}, "notes_on_the_results": {"notes": ["Without the coupling, the valence edge at R has three levels within 253 meV. With it, the second pair of levels there lies 106 meV lower than the first, and the third 256 meV lower. The closest fit to one threefold level has a split-off energy of 31 meV. That doesn't count as a value, since unrelated levels can fit so small an energy by chance.", "Without the coupling, the conduction edge isn't a threefold level that lies clear of the other bands, so it gets no split-off energy.", "The remaining notes are on the crystal's structure and ground state.", "At its size, the gap in r²SCAN+rVV10 is typically 20 to 40% too narrow, by our tests, and can be under half the real one.", "Its Ce comes out tetravalent, with no moment, which is doubtful in a compound without N, O, F or Cl: in our tests Ce was trivalent in all 30 such compounds that had a gap and a measured structure, though most of their formulas ask for that. So the real crystal, if it exists, may have moments on Ce, and then a narrower gap or none, whatever the method's usual error."]}, "run_times": {"this_property": ["r²SCAN single point, 2 runs (18 atoms): 11 s (96 k-points) and 19 s (36 k-points) on 4 vCPUs.", "r²SCAN single point with band energies (18 atoms, 36 k-points, bands at 38 k-points): 26 s on 16 vCPUs (Intel Xeon).", "r²SCAN single point with band energies (18 atoms, 36 k-points, bands at 18 k-points): 11 s on 4 vCPUs (AMD EPYC).", "r²SCAN+SOC single point with band energies (18 atoms, 36 k-points, with a search for the band edges over many further k-points): 19 s on 16 vCPUs (Intel Xeon).", "Together these used 15 vCPU-minutes."]}}